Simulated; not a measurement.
{"step": "Si• + H₂ → Si–H + H", "site": "a dangling bond on Si, backed by two C and one O", "place": "0.8 Å into the 3C-SiC from interface 1, 3C-SiC(001) under SiO₂", "stack": "SiO₂ on 3C-SiC(001)", "series": ["a molecule that passivates one dangling bond and frees an H atom (at H171, a dangling bond on Si, backed by two C and one O) in a stack of SiO₂ on 3C-SiC(001), by the molecule", "the step X• + H₂ → X–H + H (X is the site's own atom), at the dangling bonds in a stack of SiO₂ on 3C-SiC(001)"], "model": "The clean cell has 270 atoms and is 11.1 × 11.1 Å in the plane. It repeats 14 Å of 3C-SiC and 11 Å of amorphous SiO₂, with no vacuum. In the plane the 3C-SiC has r²SCAN's lattice constant (a = 4.357 Å). The film is one small, fully bonded network of about 2.2 g/cm³, which stands in for the glass. Interface 1 has 24 Si–O bonds to the film. Interface 2 has 25 Si–O bonds to the film. The cell is one of 48 networks that were annealed by switching bonds under a model of springs, with four H atoms on chosen sorts of site. The learned potential PET-MAD relaxed the lowest, and r²SCAN chose among eight for a low energy, a clean gap, a small field in the channel and a usual density. The cell was aged until 47 anneals and pushes with PET-MAD proposed nothing that r²SCAN put 0.01 eV lower. r²SCAN then relaxed its atoms and its period. A real interface has many local structures, and this is only one.", "method": "Plane-wave PAW DFT in our DFT code, with waves that fade out about a cutoff of 510 eV and end at 561, the one k-point (¼, ¼, ¼) and 0.01 eV of Gaussian smearing. A model of springs sketched routes for this step, with its possible partners and the sides from which they meet. A learned potential followed those, and proposed 2 routes. The meta-GGA r²SCAN took a single point at each one's top, and relaxed the ends of each, with all atoms free in a fixed lattice. It ran a climbing-image nudged elastic band of five inner images on 2 of them, and the one with about the lowest top is given, with a preference for the named bonds and for low ends. The screened hybrid HSE06 then relaxed that route's ends and band again. The values in the double range-separated hybrid HISS and the long-range corrected hybrid LC-ωPBE are single points on HSE06's structures. The values in r²SCAN+rVV10 and the GGA RPBE are single points on r²SCAN's structures. The periodic images of each stage's fitted dipole are removed by this study's own model of layered dielectrics. Every functional's start, top and end were solved with a search for lower electronic states. This is one step at one site of one model, and another mechanism can be lower. The energies have no vibrations, tunnelling or temperature.", "known_errors": "Against 10 measured activation energies of H₂'s reaction with dangling bonds and of the H's loss, with zero-point terms, HSE06 was 0.35 eV off on average (16% of their size). That missed our marks, but beat predicting no change between like cases. The others' mean misses were: HISS 0.36 eV (17%), r²SCAN 0.39 eV (18%). At the Si and Ge of a channel, its barriers counted from H₂ in the gas were on average 0.33 eV too low (21%), and its energies to free an H atom 0.48 eV too high (18%). Some of the measured barriers count from H₂ dissolved in the oxide, which could move that first error by 0.1 eV (6%) either way. Those are all in Si, SiGe, SiC or SiO₂, and no other material's, passivant's or step's energy was checked. In 162 cases drawn at random, a wider search from another seed found a top over 0.1 eV lower in r²SCAN for 11, by up to 1.05 eV (65% of its barrier). In 124 cases, VASP's r²SCAN barrier on the same structures differed by 0.01 eV on average (0.9%). A site alone was relaxed once from the clean stack's structure, with no search for lower forms. ", "notes": ["In HSE06 an atom over 5 Å away moves by over 0.4 Å between the ends, so the energies may include a change in the stack itself.", "In r²SCAN another route's start, with the reactants placed otherwise, lies 0.76 eV under this one's, so the barrier from there is that much higher.", "In r²SCAN another route's end, with the products placed otherwise, lies 0.32 eV under this one's, so the barrier from there is that much higher.", "In RPBE the top's final energy lies 0.04 eV under an end's, which stands for it."], "conventions": "The reaction energy is the end's less the start's. Each is this route's own local minimum, with the reactants or the products side by side, and their lowest form can lie well under it. Atoms keep their numbers in the clean stack, but for added ones and the site's own H, which follow those, and z runs across the layers. Each near atom is given in one periodic image, so a bond may cross the cell's edge. An IAO charge is an atom's charge in our DFT code's intrinsic atomic orbitals.", "bonds_in_HSE06": {"broken": ["H271–H272"], "formed": ["Si159–H271"]}, "barrier_eV": {"HSE06": 0.69, "HISS": 0.68, "LC-ωPBE": 0.69, "r²SCAN": 0.71, "r²SCAN+rVV10": 0.72, "RPBE": 0.87}, "reverse_barrier_eV": {"HSE06": 0.04, "HISS": 0.11, "LC-ωPBE": 0.12, "r²SCAN": 0.04, "r²SCAN+rVV10": 0.04, "RPBE": 0.0}, "reaction_energy_eV": {"HSE06": 0.65, "HISS": 0.57, "LC-ωPBE": 0.58, "r²SCAN": 0.67, "r²SCAN+rVV10": 0.68, "RPBE": 0.87}, "eV over the neutral dangling bond alone and H₂ in the gas": {"start": {"HSE06": 0.86, "HISS": 0.86, "LC-ωPBE": 0.88, "r²SCAN": 0.79, "r²SCAN+rVV10": 0.68, "RPBE": 1.01}, "top": {"HSE06": 1.54, "HISS": 1.54, "LC-ωPBE": 1.58, "r²SCAN": 1.51, "r²SCAN+rVV10": 1.4, "RPBE": 1.88}, "end": {"HSE06": 1.5, "HISS": 1.43, "LC-ωPBE": 1.46, "r²SCAN": 1.46, "r²SCAN+rVV10": 1.36, "RPBE": 1.88}}, "eV over the neutral passivated site alone and a free H atom": {"start": {"HSE06": -0.24, "HISS": -0.12, "LC-ωPBE": -0.11, "r²SCAN": -0.42, "r²SCAN+rVV10": -0.5, "RPBE": -0.45}, "top": {"HSE06": 0.45, "HISS": 0.56, "LC-ωPBE": 0.58, "r²SCAN": 0.29, "r²SCAN+rVV10": 0.21, "RPBE": 0.42}, "end": {"HSE06": 0.41, "HISS": 0.45, "LC-ωPBE": 0.47, "r²SCAN": 0.25, "r²SCAN+rVV10": 0.17, "RPBE": 0.42}}, "reaction_energy_between_the_separated_parts_eV": {"HSE06": 1.1, "HISS": 0.98, "LC-ωPBE": 0.99, "r²SCAN": 1.21, "r²SCAN+rVV10": 1.19, "RPBE": 1.46}, "agreement_of_the_functionals": {"spread_of_the_barrier": "0.19 eV, or 28% of HSE06's barrier", "all_give_the_reaction_energy_one_sign": true}, "paths": {"HSE06": {"distance_along_it_angstrom": [0.0, 0.75, 1.53, 2.2, 2.84, 3.56, 4.01], "uncorrected_energy_eV": [0.0, 0.02, 0.04, 0.09, 0.25, 0.69, 0.65], "lengths_angstrom": {"Si159–H271": [2.27, 2.18, 2.16, 1.96, 1.74, 1.49, 1.45], "H271–H272": [0.74, 0.75, 0.75, 0.75, 0.78, 1.25, 1.82]}}, "r²SCAN": {"distance_along_it_angstrom": [0.0, 0.18, 0.6, 1.03, 1.46, 1.95, 2.37], "uncorrected_energy_eV": [0.0, 0.0, 0.05, 0.16, 0.34, 0.71, 0.67], "lengths_angstrom": {"Si159–H271": [2.27, 2.18, 1.97, 1.8, 1.68, 1.48, 1.44], "H271–H272": [0.74, 0.74, 0.75, 0.77, 0.8, 1.28, 1.78]}}}, "hydrogen's_vibrations_in_r²SCAN": {"moving_atoms_with_all_others_held": ["H271", "H272"], "harmonic_modes_per_cm": {"start": [378, 495, 589, 703, 812, 4377], "top": ["811i", 442, 653, 801, 824, 2256], "end": [329, 585, 671, 699, 752, 2437], "H₂ in the gas": [4437]}, "zero_point_energy_to_add_eV": {"barrier": {"H": -0.147, "D": -0.104}, "top_over_H₂_in_the_gas": {"H": 0.03, "D": 0.02}, "reverse_barrier": {"H": -0.031, "D": -0.022}, "reaction_energy": {"H": -0.117, "D": -0.082}}}, "rates": {"about": "Estimates as (kT/h) exp(−barrier/kT), with any zero-point term above, and with no entropy or tunnelling. They are for atoms that already lie as at that end, so the supply of a reactant isn't in them. A barrier under 0.15 eV has none, nor has a path with no top between its ends, or an end that is held or that lies over a dip. The isotope ratio is from the harmonic partition functions of the modes above. An error of 0.1 eV is a factor of 18 at 125 °C, and of 6 at 400 °C.", "forward at 125 °C": {"log10_per_second": {"HSE06": 6.0, "HISS": 6.2, "LC-ωPBE": 6.0, "r²SCAN": 5.8, "r²SCAN+rVV10": 5.7, "RPBE": 3.8}, "spread_in_decades": 2.4, "rate_over_that_with_D_for_every_moving_H": 4.3}, "forward at 400 °C": {"log10_per_second": {"HSE06": 9.1, "HISS": 9.2, "LC-ωPBE": 9.1, "r²SCAN": 8.9, "r²SCAN+rVV10": 8.9, "RPBE": 7.7}, "spread_in_decades": 1.5, "rate_over_that_with_D_for_every_moving_H": 2.7}}, "electrons_in_HSE06": {"gap of 3C-SiC, eV": 2.22, "start": {"iao_charges": {"H271": 0.0, "H272": 0.04, "Si159": 1.02}, "hirshfeld_spins": {"Si159": 0.47}, "localised orbitals over the valence edge of 3C-SiC": [{"eV": 1.2, "spin": "up", "filling": 1.0, "largest_shares": {"Si159": 0.4, "C144": 0.09, "C146": 0.08, "O225": 0.06}}, {"eV": 3.54, "spin": "down", "filling": 0.0, "largest_shares": {"Si159": 0.23, "Si160": 0.04, "C144": 0.04, "C146": 0.04}}]}, "top": {"iao_charges": {"H271": -0.04, "H272": 0.0, "Si159": 1.12}, "hirshfeld_spins": {"H272": 0.34, "Si159": 0.18, "H271": 0.09}, "localised orbitals over the valence edge of 3C-SiC": [{"eV": 0.99, "spin": "up", "filling": 1.0, "largest_shares": {"H272": 0.35, "H271": 0.2, "Si159": 0.08, "C144": 0.06}}, {"eV": 3.54, "spin": "down", "filling": 0.0, "largest_shares": {"H272": 0.16, "H271": 0.08, "Si159": 0.05, "C144": 0.03}}]}, "end": {"iao_charges": {"H271": -0.12, "H272": 0.04, "Si159": 1.12}, "hirshfeld_spins": {"H272": 0.5, "Si159": 0.1}, "localised orbitals over the valence edge of 3C-SiC": [{"eV": -0.14, "spin": "up", "filling": 1.0, "largest_shares": {"H272": 0.24, "H271": 0.07, "C144": 0.05}}, {"eV": 3.46, "spin": "down", "filling": 0.0, "largest_shares": {"H272": 0.3, "H271": 0.06}}]}}, "ends_in_HSE06": {"start": [{"atom": "H271", "bonds_angstrom": {"H272": 0.745}}, {"atom": "H272", "bonds_angstrom": {"H271": 0.745}}, {"atom": "Si159", "bonds_angstrom": {"O226": 1.625, "C146": 1.859, "C144": 1.863}, "bond_angles_degrees": [101.9, 107.9, 115.0]}], "end": [{"atom": "H271", "bonds_angstrom": {"Si159": 1.448}}, {"atom": "H272", "bonds_angstrom": {}}, {"atom": "Si159", "bonds_angstrom": {"H271": 1.448, "O226": 1.614, "C146": 1.851, "C144": 1.863}, "bond_angles_degrees": [103.4, 104.4, 110.6, 110.9, 113.5, 113.7]}]}, "near_atoms_in_HSE06_angstrom": {"start": {"H272": [-0.23, -0.63, 0.42], "H271": [0.33, -0.15, 0.3], "Si159": [-0.92, 0.65, -1.41], "O266": [0.19, 0.68, 2.36], "O226": [-2.1, -0.08, -0.57], "O254": [2.14, -1.08, -0.58], "Si158": [0.92, -1.85, -1.4], "O225": [1.2, 1.98, 0.38], "C146": [-0.05, -0.65, -2.42], "O264": [-0.18, -2.64, -0.52], "O206": [-1.56, -1.34, 2.12], "Si179": [0.83, 2.09, 1.96], "Si196": [-0.77, -0.34, 3.13], "Si160": [1.75, 2.45, -1.1], "O224": [-1.99, 2.93, 0.12], "C144": [-1.88, 1.9, -2.4], "Si133": [1.19, 0.25, -3.45], "Si168": [-3.42, -0.81, -1.16], "Si131": [-1.41, -1.5, -3.39], "Si169": [-2.91, 2.9, -1.21], "C148": [0.71, 3.65, -2.17], "Si132": [-0.56, 2.81, -3.35], "Si142": [-3.13, 1.04, -3.48]}, "top, those over 0.1 Å from the start": {"H272": [0.0, 0.0, 0.0], "H271": [0.02, 1.15, -0.49], "Si159": [-0.99, 0.58, -1.41], "O266": [0.33, 0.47, 2.09], "O225": [1.36, 2.08, 0.42], "O206": [-1.56, -1.43, 1.99], "Si179": [0.88, 1.98, 1.96], "Si196": [-0.62, -0.52, 2.92]}, "end, those over 0.1 Å from the start": {"H272": [0.03, -0.29, 0.12], "H271": [-0.08, 1.38, -0.6], "O266": [0.32, 0.45, 2.07], "O225": [1.43, 2.03, 0.44], "O206": [-1.56, -1.45, 2.0], "Si179": [0.89, 1.95, 1.95], "Si196": [-0.62, -0.53, 2.93]}}, "other_routes_in_r²SCAN": ["Its top lies 0.13 eV over the given one's."], "run_times": ["r²SCAN relaxation in our DFT code (270 atoms): 36 s on 16 vCPUs (AMD EPYC).", "r²SCAN single point with a search for lower states in our DFT code, 5 runs (269 to 271 atoms): 91 to 575 s each on 16 vCPUs (AMD EPYC, Intel Xeon).", "sketches of the reaction's routes from a model of springs: 4 s on 2 vCPUs (AMD EPYC).", "searches for saddles and their ends with a learned potential, and not DFT (271 atoms): 47 s on one shared H100.", "r²SCAN single point in our DFT code, 2 runs (271 atoms): 58 to 145 s each on 16 vCPUs (AMD EPYC, Intel Xeon).", "r²SCAN relaxation of a reaction's end in our DFT code, 5 runs (269 to 271 atoms): 142 to 321 s each on 16 vCPUs (AMD EPYC, AMD EPYC 9755).", "r²SCAN elastic band in our DFT code, 2 runs (271 atoms): 3,180 to 13,491 s each on 16 vCPUs (AMD EPYC, Intel Xeon).", "HSE06 relaxation in our DFT code (270 atoms): 219 s on 16 vCPUs (AMD EPYC).", "HSE06 single point with a search for lower states in our DFT code (270 atoms): 30 s on one H200.", "HSE06 relaxation of a reaction's end in our DFT code, 3 runs (269 to 271 atoms): 540 to 1,811 s each on 16 vCPUs (AMD EPYC, Intel Xeon).", "HSE06 elastic band in our DFT code (271 atoms): 173 s on one H100.", "HSE06 single point with a search for lower states in our DFT code, 3 runs (271 atoms): 447 to 805 s each on 32 vCPUs (AMD EPYC, AMD EPYC 9755).", "HSE06 single point with a search for lower states in our DFT code (269 atoms): 29 s on one H100.", "HISS single point with a search for lower states in our DFT code, 3 runs (271 atoms): 406 to 973 s each on 32 vCPUs (AMD EPYC, Intel Xeon).", "HISS single point with a search for lower states in our DFT code (270 atoms): 49 s on one H200.", "HISS single point with a search for lower states in our DFT code (269 atoms): 43 s on one H100.", "RPBE single point with a search for lower states in our DFT code, 5 runs (269 to 271 atoms): 87 to 286 s each on 16 vCPUs (AMD EPYC, Intel Xeon).", "r²SCAN+rVV10 single point with a search for lower states in our DFT code, 5 runs (269 to 271 atoms): 84 to 328 s each on 16 vCPUs (AMD EPYC, Intel Xeon).", "LC-ωPBE single point with a search for lower states in our DFT code, 3 runs (271 atoms): 1,141 to 3,804 s each on 32 vCPUs (AMD EPYC, Intel Xeon).", "LC-ωPBE single point with a search for lower states in our DFT code, 2 runs (269 to 270 atoms): 64 to 70 s each on one H100.", "r²SCAN displacements of hydrogen in our DFT code, 3 runs (271 atoms): 995 to 1,496 s each on 16 vCPUs (Intel Xeon)."]}